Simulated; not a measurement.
{"formula": "MnGa4", "space_group": "Im-3m", "property": "the elastic constants, and the bulk, shear and Young's moduli, in a hybrid", "method": {"name": "small strains in a hybrid, starting from the crystal as relaxed in r²SCAN0", "program": "dft", "run_in": "r²SCAN0", "in_general": "The crystal is strained slightly along each independent direction, in the hybrid that relaxed it and its own magnetic order. Each cell's atoms are relaxed on a coarse k-mesh, and r²SCAN's change of stress on a fine one corrects for that, except in a magnetic or correlated insulator, or where a strain nearly closes r²SCAN's gap. The moduli are Hill's means at 0 K. The DFT code relaxes the crystal and each strained cell's atoms, and gives the stresses. Our own scripts combine them and fit the constants.", "caveats": ["Those differ slightly, which adds to the error of any difference between the runs, and can by itself fail a check."]}, "caution": "Some of these results are doubtful; see the notes after them.", "structure": {"cell": {"a": 5.657}, "sites": [["Mn", "2a", 0, 0, 0], ["Ga", "8c", 0.25, 0.25, 0.25]], "relaxed_in": "r²SCAN0", "starting_structure": "a calculated one from the Materials Project"}, "values": {"bulk_modulus_in_GPa": null, "shear_modulus_in_GPa": null, "Young's_modulus_in_GPa": null}, "notes_on_the_results": {"notes": ["There are no reliable elastic constants in r²SCAN0. A strained cell lies 0.7 meV per atom higher than it would if its stress were linear in the strain, so the stresses give no reliable elastic constants. That can happen where a strain lets an open shell's orbitals or spins settle into another state, or where the crystal is near an instability.", "A linear fit to the stresses all the same gives, in GPa, C₁₁ = 102, C₁₂ = 61.2, C₄₄ = 77.5 (atoms relaxed under strains of about 2%). Hill's mean of those gives a bulk modulus of 74.9 GPa and a shear modulus of 45.8 GPa. These numbers may be far off, and don't count as results."]}, "run_times": {"this_calculation": ["r²SCAN relaxation in a fixed cell for the elastic constants, 3 runs (10 atoms, 10×10×10 k-mesh, spin-polarised, 3 steps): 61 s to 3.4 min each on 16 vCPUs (Intel Xeon), summing to 7.6 min.", "r²SCAN0 relaxation in a fixed cell for the elastic constants, 3 runs (10 atoms, 32 k-points, spin-polarised): from 2.9 min (5 steps) to 6.2 min (4 steps) on 16 vCPUs (Intel Xeon), summing to 14 min.", "r²SCAN single point for the elastic constants, 5 runs (10 atoms, spin-polarised): from 10 s (32 k-points) to 16 s (54 k-points) on 4 vCPUs (Intel Xeon), summing to 67 s.", "r²SCAN single point for the elastic constants, 3 runs (10 atoms, 10×10×10 k-mesh, spin-polarised): 32 to 82 s each on 16 vCPUs, summing to 2.5 min.", "r²SCAN0 single point for the elastic constants, 2 runs (10 atoms, 54 k-points, spin-polarised): 2.6 to 2.9 min each on 16 vCPUs (Intel Xeon).", "Together these used 8.0 vCPU-hours."]}}